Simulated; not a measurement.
{"formula": "In2S3", "space_group": "Cc", "property": "surface energy and band edges", "of": {"face": "(0 2 1)", "terminations": ["half a plane of S, with InS at 0.62 Å beneath it as cut", "half a plane of S, with S at 0.64 Å and S at 1.38 Å beneath it as cut"]}, "method": {"name": "r²SCAN+rVV10 on a slab", "program": "dft"}, "notes": ["The cut leaves half of one plane on each side, and a face that ends in a whole plane can have very different values.", "The cut breaks 5.9 In–S (2.50 to 2.52 Å) bonds per nm², for the two new faces together.", "The slab's two sides differ, so its energy and stress are their means, and any pair of numbers is in the order of the terminations.", "The slab is bare and stoichiometric. A learned potential (PET-OMat) chose its cut.", "The remaining notes are on the crystal's structure and ground state.", "The gap in r²SCAN+rVV10 is typically 20 to 30% too narrow, by our tests."], "caution": "Some of these results are doubtful; see the notes after them.", "structure": {"cell": {"a": 6.851, "b": 11.776, "c": 6.816, "beta": 109.52}, "sites": [["In", "4a", 0, 0.083, 0], ["In", "4a", 0.0281, 0.2594, 0.5038], ["S", "4a", 0.1298, 0.4236, 0.354], ["S", "4a", 0.1426, 0.2602, 0.8926], ["S", "4a", 0.167, 0.0824, 0.3885]], "relaxed_in": "r²SCAN+rVV10", "starting_structure": "a calculated one from the Alexandria database", "slab": {"atoms": 100, "thickness_A": 21.7, "surface_cell": {"a": 8.79, "b": 13.7, "gamma": 82.5}}}, "values": {"mean_surface_energy_J_per_m2": null, "ionisation_energy_eV": null, "electron_affinity_eV": null}, "ground_state": {"method": "r²SCAN+rVV10", "program": "dft", "energy_above_hull_meV_per_atom": 67, "magnetic_order": "none"}, "notes_on_the_results": {"notes": ["As cut, the slab has an electric field inside, from a polar cut or from charge that passes between its sides, and it wasn't relaxed. Another termination of this face needn't have one. Such a field tilts a slab's levels, and makes its energy depend on its thickness. So its figures are unreliable, and none is given as a value.", "The remaining notes are on the crystal's structure and ground state.", "The crystal lies 67 meV per atom above another structure of this formula, a measured one (COD 4000813) in space group I4_1/amd."], "on_the_method": {"known_error": "None applies, since it gives no value."}}, "run_times": {"this_property": ["The learned potential PET-OMat, first guess at the structure, which DFT may not use (10 atoms): 7 s on 4 vCPUs (AMD EPYC).", "The learned potential PET-OMat, screening and relaxations of candidate slabs, 4 runs (at most 128 atoms): from 48 s (1 face) to 10 min (14 faces) on 16 vCPUs, summing to 15 min.", "r²SCAN+rVV10 single point, 24 runs: from 9 s (10 atoms, 150 k-points) to 5.4 min (100 atoms, 28 k-points, cell with vacuum) on 16 vCPUs, summing to 31 min.", "r²SCAN+rVV10 single point, 6 runs: from 8 s (10 atoms, 54 k-points) to 26 s (20 atoms, 30 k-points) on 4 vCPUs (AMD EPYC), summing to 83 s.", "r²SCAN+rVV10 relaxation in a fixed cell, 5 runs (cell with vacuum): from 18 s (30 atoms, 9 k-points, 4 steps) to 87 s (40 atoms, 36 k-points, 5 steps) on 16 vCPUs (AMD EPYC), summing to 3.6 min.", "r²SCAN+rVV10 single point with band energies, 2 runs (40 atoms, bands at 20 k-points, cell with vacuum): 35 s (9 k-points) and 1.8 min (64 k-points) on 16 vCPUs (AMD EPYC).", "r²SCAN+rVV10 single point with band energies, 2 runs (10 atoms, bands at 1 k-point): 6 s (3×3×3 k-mesh) and 8 s (36 k-points) on 4 vCPUs (AMD EPYC).", "HSE06 single point, 3 runs: from 12 s (10 atoms, 36 k-points) to 82 s (30 atoms, 9 k-points, cell with vacuum) on 16 vCPUs (AMD EPYC), summing to 1.9 min.", "Together these used 14 vCPU-hours.", "These runs were for 7 cuts of its faces together."]}}